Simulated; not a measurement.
{"formula": "Ba2CaCu2MoO8", "space_group": "P4/mmm", "property": "band gap", "method": {"name": "HSE06, without phonons or spin–orbit coupling", "program": "dft", "known_error": "In our tests HSE06 left no gap in two magnets that are measured to have one of about 1 eV or more."}, "notes": ["The calculation keeps the crystal's symmetry, so it could miss a gap that needs orbitals or charges to order, or atoms to pair.", "The remaining notes are on the crystal's structure and ground state.", "Without a U, r²SCAN can turn an insulating oxide or halide with moments into a metal.", "r²SCAN can give a metal moments that are too large, or that the real one lacks, and can choose the wrong order."], "values": {"band_gap_eV": 0.0, "sizes_of_the_largest_moments_within_atomic_spheres_μB": {"Cu": 0.64}}, "structure": {"cell": {"a": 3.883, "c": 12.136}, "sites": [["Ba", "2g", 0, 0, 0.2895], ["Ca", "1a", 0, 0, 0], ["Cu", "2h", 0.5, 0.5, 0.1242], ["Mo", "1d", 0.5, 0.5, 0.5], ["O", "2e", 0, 0.5, 0.5], ["O", "2h", 0.5, 0.5, 0.3461], ["O", "4i", 0, 0.5, 0.1273]], "relaxed_in": "r²SCAN", "starting_structure": "a calculated one from the Materials Project"}, "ground_state": {"method": "r²SCAN", "program": "dft", "energy_above_hull_meV_per_atom": 78, "band_gap_eV": 0.0, "magnetic_order": "antiferromagnetic"}, "run_times": {"this_property": ["HSE06 single point with band energies (28 atoms, 75 k-points, bands at 5 k-points, spin-polarised): 2.5 min on 32 vCPUs (AMD EPYC).", "PBEsol+U single point (28 atoms, 8 k-points, spin-polarised): 17 s on 4 vCPUs (AMD EPYC).", "HSE06 single point (28 atoms, 75 k-points, spin-polarised): 2.4 min on 16 vCPUs (AMD EPYC).", "Together these used 2.0 vCPU-hours."]}}